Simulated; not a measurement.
{"material": "A free film of monoclinic (P2₁/c) ZrO2 with (001) faces, 6 layers of cations thick, in a 2×1 cell, at its crystal's own lattice, bare, doped with 1 × (1 Ca for Zr and 1 O vacancy) in the cell", "series": ["A free film of ZrO2, 6 layers of cations thick, with 4 in each, at its crystal's own lattice, doped with 1 × (1 Ca for Zr and 1 O vacancy) in the cell. What changes is the phase and its face.", "A free film of monoclinic (P2₁/c) ZrO2 with (001) faces, 6 layers of cations thick, in a 2×1 cell, at its crystal's own lattice, bare, doped with 1 × (a dopant's neutral group) in the cell. What changes is the dopant.", "A free film of a compound in the phase monoclinic (P2₁/c) with (001) faces, 6 layers of cations thick, in a 2×1 cell, at its crystal's own lattice, bare, doped with 1 × (1 Ca for the host's cation and 1 O vacancy) in the cell. What changes is the compound."], "method": "Plane-wave PAW DFT in VASP 6.6.1, with static nuclei and a 600 eV cutoff, on a neutral periodic film of Zr23CaO47 with 14 Å of vacuum and a dipole correction. It was cut from the crystal's r²SCAN+rVV10 structure (indexed on a cell of 5.130, 5.234 and 5.291 Å at 90.0°, 99.1° and 90.0°), with a face of 10.259 × 5.234 Å at 90.0°. Energies are on a 1×2 k-mesh that is shifted off Γ. Levels are on a 1×2 one with Γ, which can miss a band's edge, and so are HSE06's energies, as differences from r²SCAN+rVV10's. One-shot HSE06 is HSE06's energy and levels on r²SCAN+rVV10's orbitals, without self-consistency. There is no vibrational energy, substrate or electrode. The cell has 24 cation sites, 4 in each layer, so the dopants aren't dilute. At each depth the learned potential PET-MAD, with an electrostatic term of ours, searched their sites and surroundings, from the undoped film's r²SCAN+rVV10 structure. The dopants stay in the named layers of cations, or for an anion beside them, and anything that only balances their charge may lie about a layer further. The middle is only 2 layers under a face's, so it isn't the bulk. It is both central layers, which dopants may share, so the sign of the vacuum's step there can depend on which the search took. r²SCAN+rVV10 relaxed the lowest few, with every atom free and steps from PET-MAD, and the other functionals' values are single points on the lowest that keeps the phase, or failing that the lowest. For the solution energy the undoped film takes up 1 cation of rock-salt CaO and gives off 1 cation of monoclinic ZrO2. By our own mark, a doped film keeps its phase if the bonds of the half of its cations that lie furthest from the dopants are, as vectors, within 0.16 Å of the undoped film's on average.", "known_errors": ["r²SCAN+rVV10's segregation energies, against 4 estimated from annealed surfaces (Y in ZrO2 and Al2O3, Ca in MgO and Mg in Al2O3): 143% off on average (our mark is 50%), and 3 are too large in size; 4 of 4 have the right sign. This missed our marks. Their trends across dopants, and the solution energies, are unchecked.", "The crystals' ionisation energies in HSE06, one-shot or self-consistent, against 9 from photoemission on oxides and GaN: 7% off on average (our mark is 10%), and 3 are too large in size; the changes between them are 71% off (mark 50%), and 24 of 27 go the right way. This missed our marks.", "A search with twice the effort, from another seed, found a lower form, by over 0.05 eV a cell, in 3 of 35 of the dopants' depths that keep their phase. The largest gain was 1.05 eV a cell, or 70% of their mean solution energy.", "In PBEsol, Quantum ESPRESSO's energies for each area differ from VASP's by 1.1% on average, in 82 of our bare films.", "On average over the 319 of our bare ZrO2 films that had both, one-shot HSE06 differs from self-consistent HSE06 by 0.2% in the energy for each area, +0.05 eV (+0.6%) in the ionisation energy and +0.12 eV (+2.4%) in the gap.", "A dopant's own empty level may be further off. One-shot gaps are wider than self-consistent ones by 10% in TiO2, 32% in CeO2, and within 5% of them in our other compounds that had both.", "A doped film often has several nearly tied forms, and which is lowest can change the vacuum's step by 1 eV, or as much as its whole size."], "doubts": ["Some of these results are doubtful; see the notes after them."], "thickness_at_the_crystal's_density_nm": 1.57, "segregation_energy_eV_per_Ca": {"about": "The film's energy with the dopants there, over that with them in its middle.", "in the top layer": {"r²SCAN+rVV10": -1.722, "r²SCAN": -1.669, "PBEsol": -1.613, "LDA": -1.792, "one-shot HSE06": -1.659, "methods_agree_on_the_sign": "yes"}, "in the second layer": {"r²SCAN+rVV10": -0.685, "r²SCAN": -0.762, "PBEsol": -0.658, "LDA": -0.579, "one-shot HSE06": -0.922, "methods_agree_on_the_sign": "yes"}}, "about_the_edges": "Against the vacuum beside each face. The film's own edges are its last filled and first empty levels, wherever in the film they lie.", "the_undoped_film's_own_edges_eV": {"r²SCAN+rVV10": {"top": {"ionisation_energy": 8.11, "electron_affinity": 3.84}, "bottom": {"ionisation_energy": 8.11, "electron_affinity": 3.84}, "gap": 4.27}, "one-shot HSE06": {"top": {"ionisation_energy": 8.86, "electron_affinity": 3.36}, "bottom": {"ionisation_energy": 8.87, "electron_affinity": 3.37}, "gap": 5.5}}, "about_the_sites": "Coordinations are Hoppe's effective ones, with their weighted bond lengths, and charges are Bader's. A vacancy's place is the undoped film's O site that is left over when the others are paired with the doped film's anions. Those often move so that two or more sites share the vacancy, and another of them, a few Å away, could then as well have been given.", "with_the_dopants": {"in the top layer": {"search": "PET-MAD relaxed 580 starts, of which 0 left the phase, and r²SCAN+rVV10 relaxed 1. Of PET-MAD's starts, 8 came from the forms that like dopants or hosts take.", "r²SCAN+rVV10_change_in_the_bonds_far_from_them_A": 0.04, "that_change_in_each_layer_from_the_top_A": [0.65, 0.28, 0.12, 0.06, 0.04, 0.03], "solution_energy_eV_per_Ca": {"r²SCAN+rVV10": -0.648, "r²SCAN": -0.579, "PBEsol": -0.628, "LDA": -0.841, "one-shot HSE06": -0.539, "methods_agree_on_the_sign": "yes"}, "change_from_the_undoped_film_in_the_top's_vacuum_over_the_bottom's_eV": {"r²SCAN": -1.46, "PBEsol": -1.37, "LDA": -1.37}, "the_film's_own_edges_eV": {"r²SCAN+rVV10": {"top": {"ionisation_energy": 6.51, "electron_affinity": 2.39}, "bottom": {"ionisation_energy": 7.97, "electron_affinity": 3.85}, "gap": 4.12}, "one-shot HSE06": {"top": {"ionisation_energy": 7.29, "electron_affinity": 2.05}, "bottom": {"ionisation_energy": 8.75, "electron_affinity": 3.51}, "gap": 5.24}}, "r²SCAN+rVV10_sites": [{"what": "Ca", "depth_under_the_top_layer_A": 0.0, "coordination": 4.0, "bond_A": 2.29, "bader_charge_e": 1.6}, {"what": "O vacancy", "depth_under_the_top_layer_A": -1.13, "distances_to_those_before_A": [2.33]}]}, "in the second layer": {"search": "PET-MAD relaxed 597 starts, of which 30 left the phase, and r²SCAN+rVV10 relaxed 2. Of PET-MAD's starts, 22 came from the forms that like dopants or hosts take. The others ended +0.14 eV from this one.", "r²SCAN+rVV10_change_in_the_bonds_far_from_them_A": 0.01, "that_change_in_each_layer_from_the_top_A": [0.43, 0.33, 0.06, 0.02, 0.01, 0.01], "solution_energy_eV_per_Ca": {"r²SCAN+rVV10": 0.389, "r²SCAN": 0.329, "PBEsol": 0.327, "LDA": 0.372, "one-shot HSE06": 0.198, "methods_agree_on_the_sign": "yes"}, "change_from_the_undoped_film_in_the_top's_vacuum_over_the_bottom's_eV": {"PBEsol": -1.07, "LDA": -1.07}, "the_film's_own_edges_eV": {"r²SCAN+rVV10": {"top": {"ionisation_energy": 6.95, "electron_affinity": 2.75}, "bottom": {"ionisation_energy": 8.11, "electron_affinity": 3.91}, "gap": 4.2}, "one-shot HSE06": {"top": {"ionisation_energy": 7.7, "electron_affinity": 2.32}, "bottom": {"ionisation_energy": 8.86, "electron_affinity": 3.48}, "gap": 5.38}}, "r²SCAN+rVV10_sites": [{"what": "Ca", "depth_under_the_top_layer_A": 2.24, "coordination": 6.4, "bond_A": 2.353, "bader_charge_e": 1.58}, {"what": "O vacancy", "depth_under_the_top_layer_A": -1.03, "distances_to_those_before_A": [4.11]}]}, "in the middle": {"search": "PET-MAD relaxed 725 starts, of which 215 left the phase, and r²SCAN+rVV10 relaxed 6. Of PET-MAD's starts, 16 came from the forms that like dopants or hosts take. The others ended -0.70 (out of the phase), +0.10, +0.10, +0.14 and +0.17 eV from this one.", "r²SCAN+rVV10_change_in_the_bonds_far_from_them_A": 0.11, "that_change_in_each_layer_from_the_top_A": [0.26, 0.5, 0.7, 0.21, 0.06, 0.03], "solution_energy_eV_per_Ca": {"r²SCAN+rVV10": 1.074, "r²SCAN": 1.091, "PBEsol": 0.985, "LDA": 0.951, "one-shot HSE06": 1.12, "methods_agree_on_the_sign": "yes"}, "change_from_the_undoped_film_in_the_top's_vacuum_over_the_bottom's_eV": {"PBEsol": -0.41, "LDA": -0.41}, "the_film's_own_edges_eV": {"r²SCAN+rVV10": {"top": {"ionisation_energy": 7.7, "electron_affinity": 3.86}, "bottom": {"ionisation_energy": 8.14, "electron_affinity": 4.3}, "gap": 3.84}, "one-shot HSE06": {"top": {"ionisation_energy": 8.45, "electron_affinity": 3.39}, "bottom": {"ionisation_energy": 8.89, "electron_affinity": 3.83}, "gap": 5.06}}, "r²SCAN+rVV10_sites": [{"what": "Ca", "depth_under_the_top_layer_A": 5.17, "coordination": 5.8, "bond_A": 2.313, "bader_charge_e": 1.59}, {"what": "O vacancy", "depth_under_the_top_layer_A": 4.02, "distances_to_those_before_A": [2.55]}]}}, "r²SCAN+rVV10_structure_with_the_dopants_in_the_top_layer": {"cell_A": [[10.259, 0.0, 0.0], [0.0, 5.234, 0.0], [0.0, 0.0, 29.4]], "fractional_positions": {"O": "0.7205 0.6842 0.7618; 0.6040 0.1454 0.7474; 0.9549 0.1998 0.7464; 0.4249 0.6230 0.7153; 0.9265 0.7152 0.6999; 0.2251 0.2449 0.6869; 0.7459 0.2705 0.6779; 0.1923 0.7427 0.6754; 0.6916 0.7758 0.6721; 0.4953 0.2764 0.6608; 0.9980 0.3098 0.6507; 0.4637 0.8110 0.6187; 0.9682 0.8151 0.6116; 0.2785 0.2536 0.5972; 0.7782 0.2695 0.5904; 0.2348 0.7439 0.5861; 0.7338 0.7583 0.5829; 0.5426 0.1993 0.5661; 0.0514 0.1834 0.5642; 0.5089 0.6968 0.5245; 0.0090 0.6888 0.5230; 0.3197 0.2461 0.5062; 0.8204 0.2483 0.5028; 0.2767 0.7576 0.4965; 0.7787 0.7579 0.4931; 0.5861 0.3062 0.4761; 0.0887 0.3102 0.4756; 0.5593 0.7950 0.4318; 0.0537 0.8029 0.4312; 0.3611 0.2507 0.4165; 0.8597 0.2591 0.4148; 0.3195 0.7418 0.4079; 0.8218 0.7540 0.4025; 0.1242 0.2030 0.3871; 0.6223 0.2235 0.3860; 0.1224 0.7364 0.3367; 0.6199 0.7824 0.3341; 0.8927 0.2598 0.3291; 0.3782 0.1853 0.3276; 0.3806 0.6962 0.3230; 0.8765 0.7655 0.3118; 0.1630 0.2911 0.2942; 0.6553 0.3382 0.2928; 0.1032 0.7894 0.2462; 0.3927 0.8382 0.2413; 0.6713 0.8324 0.2405; 0.9029 0.2897 0.2382", "Zr": "0.7936 0.9830 0.7294; 0.6089 0.4892 0.7194; 0.0602 0.4410 0.7094; 0.3425 0.5327 0.6464; 0.8394 0.5608 0.6374; 0.1313 0.0268 0.6293; 0.6265 0.0592 0.6262; 0.3851 0.9577 0.5535; 0.8906 0.9643 0.5496; 0.1680 0.4578 0.5389; 0.6690 0.4622 0.5362; 0.4279 0.5451 0.4625; 0.9307 0.5415 0.4602; 0.2092 0.0409 0.4489; 0.7115 0.0500 0.4468; 0.4699 0.9563 0.3728; 0.9755 0.9606 0.3696; 0.2566 0.4441 0.3585; 0.7439 0.4797 0.3571; 0.2503 0.9343 0.2826; 0.0110 0.5168 0.2776; 0.5367 0.6506 0.2738; 0.7874 0.0702 0.2730", "Ca": "0.3959 0.0365 0.7193"}}, "notes_on_the_results": {"doubts": ["The film with the dopants in the middle is only metastable. Another, in which the bonds far from them change by 0.34 Å, lies 0.70 eV a cell lower in r²SCAN+rVV10. No barrier towards the lower film was calculated, so this one may only rest on a shoulder on the way there.", "PET-MAD hasn't shown that the film with the dopants in the middle returns to its phase with the host's own atoms put back, so its values may include a lasting rearrangement of the host.", "With the dopants in the second layer, the O vacancy has ended at or partly at the top face, so the values there include its own segregation.", "The undoped film may have such a lower form too, whether or not its own record has found one, so this doesn't show that the dopants cause it."]}, "run_times": ["a crystal's r²SCAN+rVV10 relaxation in VASP, with steps from PET-MAD, 10 runs (12 to 24 atoms): 274 to 1,537 s each on 16 vCPUs (AMD EPYC, Intel Xeon).", "a search of the faces with the learned potential PET-MAD, 4 runs (36 to 72 atoms): 185 to 308 s each on 16 vCPUs (AMD EPYC, Intel Xeon).", "a film's r²SCAN+rVV10 relaxation in VASP, with steps from PET-MAD, 13 runs (36 to 72 atoms): 556 to 2,702 s each on 16 vCPUs (AMD EPYC, Intel Xeon).", "a crystal's r²SCAN+rVV10 relaxation in VASP, with steps from PET-MAD, 3 runs (2 to 12 atoms): 96 to 446 s each on 8 vCPUs (AMD EPYC, Intel Xeon).", "a search of the dopants' sites with the learned potential PET-MAD, 12 runs (71 atoms): 194 to 918 s each on 32 vCPUs (AMD EPYC, Intel Xeon).", "a search of the dopants' sites with the learned potential PET-MAD, 11 runs (71 atoms): 24 to 144 s each on 8 vCPUs (AMD EPYC, Intel Xeon).", "a film's single points in VASP, in r²SCAN+rVV10, r²SCAN, PBEsol and the LDA, with Bader's charges by critic2, 4 runs (71 to 72 atoms): 1,791 to 2,036 s each on 16 vCPUs (AMD EPYC).", "a film's one-shot HSE06 single point in VASP, after one in r²SCAN+rVV10, 4 runs (71 to 72 atoms): 821 to 1,255 s each on 16 vCPUs (AMD EPYC, Intel Xeon).", "a crystal's single points in VASP, in r²SCAN+rVV10, r²SCAN, PBEsol and the LDA, with Bader's charges by critic2, 2 runs (2 to 24 atoms): 56 to 558 s each on 8 vCPUs (AMD EPYC).", "a crystal's one-shot HSE06 single point in VASP, after one in r²SCAN+rVV10 (24 atoms): 138 s on 16 vCPUs (AMD EPYC).", "a crystal's one-shot HSE06 single point in VASP, after one in r²SCAN+rVV10, 2 runs (2 to 12 atoms): 34 to 197 s each on 8 vCPUs (AMD EPYC).", "a crystal's single points in VASP, in r²SCAN+rVV10, r²SCAN, PBEsol and the LDA, with Bader's charges by critic2 (12 atoms): 179 s on 16 vCPUs (AMD EPYC)."]}